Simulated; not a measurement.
{"material": "amorphous SiO₂/largely crystalline HfO₂ with an oxide layer of 50% Ba and 50% Tl", "family": "dipole layers between amorphous silica and largely crystalline hafnia", "design": {"dopant": "Tl", "codopant": "Ba", "share": 50}, "added_cations_1e14_per_cm2": {"Ba": 3.63, "Tl": 3.63}, "method": "Learned potentials made this structure. NEP89 quenched the two films, and PET-MAD relaxed them, and then, with every mass set to 25 u, melted the middle of the stack at 5000 K, held it at 3200 K for 4.5 ps, cooled it to 1400 K in 9 ps and then to 100 K, and relaxed it. r²SCAN at 500 eV (PAW, Γ point, dipole correction) then relaxed it for up to 12 steps, towards 0.12 eV/Å. Atoms tagged 0 stayed where the potentials put them, and those tagged 2 moved as one body. The undoped stacks' and crystalline oxides' values were calculated beforehand in the DFT code, with the same PAW files. A threshold shift is the vacuum step of a blank, which is the same stack with a layer of HfO₂, less this stack's.", "check_against_measurements": "This method missed its check: for six elements, differences between mean shifts were 0.32 V off, where 0.25 was allowed and predicting no change gives 0.44. That supports a large change's direction, and not its size. The other quantities are unchecked. No measured shift was compared for Ba. No measured shift was compared for Tl.", "limits": "There is no silicon channel, gate metal or fixed charge, and the layer was put at the interface by hand. The potentials have no explicit long-range electrostatics. PET-MAD's energies favour large dipoles more than r²SCAN's do, so it probably exaggerates differences between layers. The slab's free faces can set its gap. The melt's height is fixed by an assumed volume for each oxide, which the added thickness mostly repeats.", "note": "This is one small glass. Its step scatters from glass to glass by 0.6 to 1.2 V, depending on the layer, so only the mean of many is a prediction. A state's shares are as the DFT code divides it among the atoms, and another division would give other shares.", "zero_of_the_shifts": "The blank only adds HfO₂ to HfO₂, which should shift nothing, yet its vacuum step lies 0.26 ± 0.05 V from that of the stack with no layer, for an unknown cause. So the zero of these shifts is unsure by about that much, and those from the blank were mostly more negative than the measured ones.", "threshold_shift_of_all_cells_V": {"mean": -1.198, "standard_error": 0.087, "cells": 123, "mean_from_the_stack_with_no_layer": -0.944}, "r2SCAN": {"vacuum_step_hafnia_less_silica_eV": -0.079, "slab_gap_eV": 2.673, "highest_filled_state_shares": {"O": 0.66, "Si": 0.0, "Hf": 0.03, "Ba": 0.02, "Tl": 0.29}, "lowest_empty_state_shares": {"O": 0.38, "Si": 0.04, "Hf": 0.02, "Ba": 0.26, "Tl": 0.29}, "threshold_shift_V": -1.616, "largest_force_left_eV_per_angstrom": 0.099, "dopants": {"Ba": {"effective_coordination_number": 3.79, "oxygen_bond_angstrom": 2.606, "share_of_its_oxygens_on_Si": 0.46, "share_of_its_oxygens_on_Hf": 0.46}, "Tl": {"effective_coordination_number": 3.42, "oxygen_bond_angstrom": 2.525, "share_of_its_oxygens_on_Si": 0.15, "share_of_its_oxygens_on_Hf": 0.85}}, "Si_O_Si_bridges": 45, "oxygens_on_one_Si": 6, "O_O_bonds": 0}, "structure_from_the_learned_potentials": {"cell_angstrom": [10.5, 10.5, 30.0], "elements": "O O O O O Si Si O O O O O O O Si O O Si O O O Si Si Si Si O O Si O O O Si O Si O O O O O O O Si O O O Si O Si O O Si Si O O Si O Si O O Si Si O O O Si O Si O O Si O Si O O O O Hf Hf O Hf Hf O O O O O O O O Hf O O Hf Hf O Hf O Hf Hf O O O Hf O Hf Hf O Hf O Hf O O O O Hf O Hf Hf O Hf O Hf O Hf O O O O O O O O O O O O O O O Hf Hf Hf O O O Ba Ba O O Tl O Tl Tl Ba O O Ba Tl", "tags": "00010000110000011110000101110100111110010010011010111110110100111001111021121221221111122221212221111121122211212212122211121112221211222121211211111111111111", "positions_angstrom": [[8.595, 2.858, 5.486], [7.49, 2.323, 7.796], [4.572, 2.184, 8.08], [5.166, 6.488, 11.815], [8.938, 7.068, 8.737], [7.246, 3.088, 6.387], [4.482, 1.883, 6.491], [7.182, 4.684, 6.669], [7.317, 3.588, 12.057], [3.148, 1.659, 10.481], [0.291, 10.341, 8.15], [3.583, 8.041, 6.034], [9.866, 8.601, 6.444], [5.073, 6.066, 6.598], [10.054, 2.414, 6.088], [0.103, 5.965, 12.892], [2.685, 5.778, 12.374], [4.553, 1.684, 9.579], [5.631, 2.618, 10.315], [5.875, 2.416, 5.807], [7.478, 7.368, 6.636], [3.532, 6.531, 6.638], [8.811, 2.454, 8.718], [5.631, 7.891, 11.13], [6.568, 6.095, 7.172], [8.617, 3.716, 9.654], [2.998, 9.563, 10.737], [5.191, 0.048, 12.949], [2.935, 6.519, 8.158], [3.625, 4.913, 10.08], [10.207, 0.818, 5.75], [3.209, 9.513, 6.622], [4.7, 3.968, 12.356], [0.304, 9.259, 11.832], [9.778, 9.319, 13.055], [1.128, 0.242, 11.918], [8.996, 1.149, 9.694], [2.65, 5.409, 5.824], [6.499, 6.269, 8.794], [5.057, 0.139, 9.552], [4.184, 0.282, 6.246], [2.167, 3.931, 6.365], [1.201, 5.75, 10.194], [8.343, 9.506, 8.263], [10.048, 2.59, 7.698], [7.779, 6.632, 9.769], [6.008, 1.448, 12.6], [9.527, 10.202, 9.16], [8.381, 5.71, 10.988], [0.786, 3.398, 5.662], [4.025, 5.288, 11.611], [2.683, 0.441, 11.482], [9.915, 9.364, 10.464], [4.814, 8.033, 9.764], [1.214, 6.307, 11.8], [2.064, 4.099, 8.0], [4.021, 9.391, 9.52], [3.623, 0.467, 12.821], [1.741, 9.798, 6.026], [8.68, 4.104, 11.219], [8.673, 8.107, 7.468], [3.147, 9.31, 8.224], [1.234, 7.956, 11.716], [6.258, 9.8, 16.819], [5.006, 10.197, 15.864], [3.262, 2.797, 5.96], [2.335, 5.307, 9.07], [7.212, 7.821, 10.759], [5.541, 9.235, 12.039], [5.859, 2.933, 11.865], [3.846, 9.028, 15.978], [0.245, 10.005, 6.56], [4.01, 2.732, 24.448], [1.044, 0.488, 18.17], [5.054, 0.809, 18.723], [1.568, 2.731, 24.508], [8.9, 1.418, 20.447], [2.718, 4.481, 24.082], [9.218, 7.98, 22.494], [1.157, 9.55, 19.44], [0.129, 6.23, 22.984], [9.259, 9.736, 24.444], [2.657, 2.264, 19.866], [4.379, 4.567, 19.086], [1.339, 4.341, 19.497], [5.354, 9.637, 20.791], [2.617, 6.265, 20.454], [9.258, 2.735, 24.446], [6.817, 2.733, 24.501], [2.717, 0.981, 24.081], [6.498, 0.983, 22.683], [6.863, 4.313, 18.179], [7.964, 4.482, 24.075], [3.155, 4.253, 20.528], [1.568, 9.729, 24.507], [0.131, 2.732, 22.978], [9.22, 0.989, 22.49], [1.082, 2.491, 18.526], [4.093, 0.964, 20.386], [7.691, 8.089, 18.838], [5.057, 2.859, 20.888], [9.837, 3.417, 12.022], [2.717, 7.98, 24.084], [4.972, 8.0, 18.664], [1.18, 6.317, 18.865], [5.379, 6.233, 22.974], [6.493, 4.483, 22.684], [7.964, 7.982, 24.076], [7.945, 5.811, 20.305], [6.257, 4.527, 20.098], [3.97, 0.983, 22.496], [10.404, 7.992, 18.909], [6.817, 6.233, 24.499], [4.011, 9.735, 24.453], [8.964, 7.616, 20.341], [3.969, 7.987, 22.497], [3.903, 7.861, 20.388], [7.967, 0.983, 24.073], [1.246, 0.982, 22.692], [0.133, 9.73, 22.977], [10.421, 6.22, 20.804], [9.504, 4.416, 20.079], [5.276, 6.244, 20.89], [5.38, 2.732, 22.975], [9.914, 5.371, 18.281], [2.799, 9.801, 20.536], [10.483, 2.666, 20.9], [1.244, 4.483, 22.696], [1.57, 6.23, 24.514], [4.013, 6.233, 24.45], [2.449, 8.072, 18.712], [6.818, 9.734, 24.502], [5.21, 6.216, 16.423], [10.161, 9.83, 20.777], [9.215, 4.489, 22.491], [3.966, 4.487, 22.494], [9.259, 6.232, 24.455], [7.815, 3.104, 20.512], [1.246, 7.977, 22.695], [6.271, 9.685, 18.841], [5.379, 9.734, 22.978], [3.819, 7.401, 17.105], [7.879, 0.328, 19.176], [6.495, 7.984, 22.685], [1.658, 3.027, 16.763], [8.355, 7.201, 13.331], [0.346, 5.081, 15.544], [2.18, 6.136, 17.045], [9.567, 2.565, 18.673], [7.774, 2.184, 17.157], [4.308, 1.137, 15.916], [7.3, 6.276, 17.34], [1.915, 0.729, 15.509], [8.98, 1.296, 12.857], [8.69, 6.747, 15.786], [5.721, 10.066, 14.37], [4.374, 3.605, 16.771], [9.125, 9.074, 16.666]]}, "structure_after_r2SCAN": {"cell_angstrom": [10.5, 10.5, 30.0], "elements": "O O O O O Si Si O O O O O O O Si O O Si O O O Si Si Si Si O O Si O O O Si O Si O O O O O O O Si O O O Si O Si O O Si Si O O Si O Si O O Si Si O O O Si O Si O O Si O Si O O O O Hf Hf O Hf Hf O O O O O O O O Hf O O Hf Hf O Hf O Hf Hf O O O Hf O Hf Hf O Hf O Hf O O O O Hf O Hf Hf O Hf O Hf O Hf O O O O O O O O O O O O O O O Hf Hf Hf O O O Ba Ba O O Tl O Tl Tl Ba O O Ba Tl", "tags": "00010000110000011110000101110100111110010010011010111110110100111001111021121221221111122221212221111121122211212212122211121112221211222121211211111111111111", "positions_angstrom": [[8.595, 2.858, 5.486], [7.49, 2.323, 7.796], [4.572, 2.184, 8.08], [5.193, 6.47, 11.763], [8.938, 7.068, 8.737], [7.246, 3.088, 6.387], [4.482, 1.883, 6.491], [7.182, 4.684, 6.669], [7.297, 3.646, 12.073], [3.221, 1.645, 10.525], [0.291, 10.341, 8.15], [3.583, 8.041, 6.034], [9.866, 8.601, 6.444], [5.073, 6.066, 6.598], [10.054, 2.414, 6.088], [0.099, 5.912, 12.797], [2.705, 5.852, 12.319], [4.595, 1.688, 9.59], [5.681, 2.648, 10.273], [5.875, 2.416, 5.807], [7.478, 7.368, 6.636], [3.532, 6.531, 6.638], [8.811, 2.454, 8.718], [5.668, 7.899, 11.146], [6.568, 6.095, 7.172], [8.629, 3.708, 9.661], [3.027, 9.563, 10.745], [5.278, 0.059, 12.982], [2.935, 6.519, 8.158], [3.617, 4.899, 10.057], [10.207, 0.818, 5.75], [3.209, 9.513, 6.622], [4.68, 3.964, 12.313], [0.282, 9.346, 11.841], [9.708, 9.49, 13.008], [1.18, 0.274, 11.932], [8.99, 1.142, 9.655], [2.65, 5.409, 5.824], [6.499, 6.269, 8.794], [5.082, 0.139, 9.521], [4.184, 0.282, 6.246], [2.167, 3.931, 6.365], [1.21, 5.813, 10.153], [8.343, 9.506, 8.263], [10.048, 2.59, 7.698], [7.789, 6.623, 9.788], [6.017, 1.469, 12.533], [9.527, 10.202, 9.16], [8.394, 5.692, 10.978], [0.786, 3.398, 5.662], [4.032, 5.299, 11.585], [2.741, 0.427, 11.535], [9.973, 9.354, 10.423], [4.846, 8.054, 9.772], [1.212, 6.353, 11.773], [2.064, 4.099, 8.0], [4.037, 9.397, 9.524], [3.689, 0.418, 12.865], [1.741, 9.798, 6.026], [8.683, 4.084, 11.241], [8.673, 8.107, 7.468], [3.147, 9.31, 8.224], [1.19, 8.009, 11.781], [6.671, 10.331, 16.852], [5.388, 10.617, 15.905], [3.262, 2.797, 5.96], [2.335, 5.307, 9.07], [7.237, 7.831, 10.746], [5.566, 9.216, 12.084], [5.87, 2.952, 11.84], [4.177, 9.542, 16.171], [0.245, 10.005, 6.56], [4.514, 3.269, 24.6], [1.634, 1.01, 18.342], [5.338, 1.325, 18.784], [2.072, 3.268, 24.661], [9.384, 1.947, 20.548], [3.222, 5.018, 24.235], [9.722, 8.518, 22.646], [1.652, 10.057, 19.591], [0.633, 6.767, 23.136], [9.763, 10.273, 24.596], [3.138, 2.817, 20.115], [4.87, 5.125, 19.202], [1.882, 4.871, 19.658], [5.824, 10.215, 20.914], [3.123, 6.811, 20.639], [9.762, 3.272, 24.599], [7.321, 3.27, 24.653], [3.221, 1.518, 24.234], [7.002, 1.52, 22.835], [7.291, 4.461, 18.327], [8.468, 5.02, 24.228], [3.692, 4.825, 20.676], [2.072, 10.266, 24.659], [0.635, 3.27, 23.13], [9.724, 1.526, 22.643], [1.636, 3.014, 18.722], [4.555, 1.481, 20.533], [8.156, 9.025, 19.436], [5.576, 3.378, 21.031], [9.802, 3.336, 12.042], [3.221, 8.517, 24.236], [5.471, 8.519, 18.742], [1.66, 6.842, 19.045], [5.883, 6.77, 23.126], [6.998, 5.02, 22.836], [8.468, 8.519, 24.228], [8.438, 6.328, 20.356], [6.797, 4.97, 20.147], [4.474, 1.52, 22.649], [10.862, 8.492, 19.083], [7.322, 6.77, 24.652], [4.515, 10.272, 24.606], [9.438, 8.168, 20.541], [4.473, 8.524, 22.649], [4.448, 8.378, 20.507], [8.471, 1.52, 24.226], [1.75, 1.519, 22.845], [0.637, 10.268, 23.13], [10.934, 6.708, 20.993], [10.023, 4.949, 20.24], [5.76, 6.764, 21.039], [5.884, 3.27, 23.127], [10.451, 5.835, 18.435], [3.249, 10.343, 20.728], [10.974, 3.19, 21.067], [1.748, 5.02, 22.849], [2.074, 6.767, 24.667], [4.517, 6.77, 24.603], [2.941, 8.584, 18.924], [7.322, 10.271, 24.654], [5.351, 6.59, 16.313], [10.645, 10.39, 20.92], [9.719, 5.026, 22.644], [4.47, 5.024, 22.646], [9.763, 6.769, 24.608], [8.352, 3.642, 20.741], [1.75, 8.514, 22.847], [6.712, 10.307, 18.896], [5.883, 10.271, 23.13], [4.253, 7.85, 17.212], [8.181, 1.188, 19.176], [6.999, 8.521, 22.837], [2.243, 3.504, 16.962], [8.471, 7.235, 13.493], [0.842, 5.555, 15.721], [2.544, 6.717, 17.214], [10.121, 3.056, 18.846], [8.44, 2.712, 17.232], [4.79, 1.6, 15.773], [7.763, 6.88, 17.469], [2.361, 1.303, 15.692], [9.036, 1.433, 13.375], [9.597, 7.281, 15.584], [5.959, 10.194, 14.374], [4.976, 4.027, 16.926], [9.813, 9.32, 16.584]]}, "run_times": ["melt and quench of 2 cells with the learned potential PET-MAD, 64 runs (158 atoms): 1,939 to 5,186 s each on 4 vCPUs (AMD EPYC, Intel Xeon).", "r²SCAN relaxation, 123 runs (158 atoms): 122 to 1,612 s each on 16 vCPUs (AMD EPYC, Intel Xeon).", "HSE06 single point, 4 runs (158 atoms): 371 to 1,193 s each on 16 vCPUs (AMD EPYC, Intel Xeon)."]}